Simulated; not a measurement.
{"formula": "Rb2CeCuF8", "space_group": "P-1", "property": "magnetic ground state among collinear orders", "method": {"name": "r²SCAN+U (U = 3 eV on Cu)", "program": "dft", "known_error": "It can choose the wrong order, or give one to a crystal that really has none, and on three antiferromagnets of divalent Cu in our tests, r²SCAN with a U made the strongest coupling 1.3 to 1.9 times the measured one."}, "notes": ["The moments are spins alone, and a site's is that within a sphere whose radius is about 0.4 of its atom's shortest bond.", "A label such as F1 counts that element's sites, in the structure's order.", "In our tests on five chlorides and bromides, the gap in r²SCAN with a U was up to 1.5 eV too narrow. We have tested no fluoride, whose gap may be several eV too narrow."], "caution": "Some of these results are doubtful; see the notes after them.", "values": {"magnetic_order": "ferromagnetic", "kind_of_order_is_decided_in_this_method": false, "net_moment_μB_per_formula_unit": 1.0, "magnetisation_T": 0.059, "site_moments_μB": {"Cu": 0.78, "F1": 0.04, "F3": 0.05}, "list_of_orders": [{"order": "spins opposed in none of the Cu–Cu pairs at 4.04 Å, all at 7.00 Å and none at 7.24 Å", "energy_meV_per_magnetic_atom": -0.1}, {"order": "parallel spins", "energy_meV_per_magnetic_atom": 0}, {"order": "spins opposed in all of the Cu–Cu pairs at 4.04 Å, none at 7.00 Å and all at 7.24 Å", "energy_meV_per_magnetic_atom": 0.0}, {"order": "spins opposed in all of the Cu–Cu pairs at 4.04 Å, all at 7.00 Å and all at 7.24 Å", "energy_meV_per_magnetic_atom": 0.1}]}, "structure": {"cell": {"a": 4.045, "b": 6.998, "c": 7.757, "alpha": 78.21, "beta": 67.46, "gamma": 78.73}, "sites": [["Rb", "2i", 0.4833, 0.4437, 0.2701], ["Ce", "1a", 0, 0, 0], ["Cu", "1b", 0, 0, 0.5], ["F", "2i", -0.2294, 0.0077, 0.3164], ["F", "2i", -0.0305, 0.3109, 0.903], ["F", "2i", 0.1263, 0.7316, 0.5012], ["F", "2i", 0.6136, 0.8712, 0.8984]], "relaxed_in": "r²SCAN+U (U = 3 eV on Cu)", "starting_structure": "a calculated one from the Alexandria database"}, "ground_state": {"method": "r²SCAN+U", "program": "dft", "energy_above_hull_meV_per_atom": 53}, "notes_on_the_results": {"notes": ["By their coarse meshes of k-points, the list's energies can be several meV off.", "The lowest orders that were compared lie within 1 meV per magnetic atom of each other, so in this method the crystal would order only below about 10 K, if at all, unless other pairs of spins couple more strongly.", "The crystal's relaxation moved far from the starting structure.", "The magnetic order is undecided, since the lowest states are too close to rank with confidence. One of them has opposed spins and no net moment, and the values are for another.", "This is the lowest state found from 13 collinear starts. The list's distances and energies, per Cu, are from rougher runs with fewer k-points, on the structure relaxed from parallel spins. With the full k-points, and relaxed only where that promised a gain, the best other state lies within 0.1 meV per Cu of it. In the rougher runs, an opposed order at +0.2 meV per Cu has a gap in r²SCAN+U that is 0.09 eV wider than parallel spins'. The list leaves out further states, from +0.1 up.", "The electrons with a U may settle in several states, and this is the lowest that a search found in this cell."]}}